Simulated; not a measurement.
{"formula": "LaAgPF", "space_group": "P4/nmm", "property": "band gap under pressure", "method": {"name": "r²SCAN, from cells of slightly less and more volume with the shape and atoms relaxed, at 0 K", "program": "dft", "known_error": "In our tests of r²SCAN on nine mostly stiff crystals without moments, the gap's dE/d ln V was on average 1.0 eV from the measured one and its dE/dP 7 meV per GPa, though a soft crystal's error per GPa can be many times that."}, "notes": ["The remaining notes are on the crystal's structure and ground state.", "r²SCAN puts Cu's and Ag's filled d levels too high, so such a compound's gap is typically 0.6 to 1.1 eV too narrow, and can close."], "structure": {"origin_choice": 2, "cell": {"a": 4.037, "c": 8.977}, "sites": [["La", "2c", 0.25, 0.25, 0.3208], ["Ag", "2a", 0.75, 0.25, 0], ["P", "2c", 0.25, 0.25, 0.8038], ["F", "2b", 0.75, 0.25, 0.5]], "relaxed_in": "r²SCAN", "starting_structure": "a calculated one from the Alexandria database"}, "values": {"gap_slope_with_pressure_meV_per_GPa": -28.0, "gap_slope_with_log_volume_eV": 2.75, "least_direct_gap_slope_with_log_volume_eV": 2.48, "hydrostatic_bulk_modulus_GPa": 98.4}, "ground_state": {"method": "r²SCAN", "program": "dft", "energy_above_hull_meV_per_atom": 8, "band_gap_eV": 0.23, "magnetic_order": "none"}, "notes_on_the_results": {"notes": ["With 1% less and more volume (steps of 0.01 in ln V), and the shape and atoms relaxed, the pressure changes by +1.01 and −0.96 GPa, which is a bulk modulus of 98.4 GPa. Each 1% of volume changes a by 0.27% and c by 0.47%.", "The r²SCAN gap changes by −28 meV when squeezed and by +27 meV when stretched, so dE/d ln V is 2.75 eV and dE/dP is −28.0 meV per GPa.", "The least direct gap changes by −25 meV when squeezed and by +24 meV when stretched, so its dE/d ln V is 2.48 eV and its dE/dP is −25.2 meV per GPa."]}, "run_times": {"this_property": ["r²SCAN relaxation in a fixed cell, 5 runs (8 atoms, 294 k-points): from 11 s (1 step) to 16 s (3 steps) on 4 vCPUs (AMD EPYC), summing to 68 s.", "r²SCAN single point with band energies, 3 runs (8 atoms, 144 k-points): from 10 s (bands at 103 k-points) to 15 s (bands at 105 k-points) on 4 vCPUs (AMD EPYC), summing to 40 s.", "Together these used 7.2 vCPU-minutes."]}}